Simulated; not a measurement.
{"material": "amorphous Al₈₈Zr₁₂ oxide", "family": "optical oxide films and glasses", "design": {"base": "Al", "second": "Zr", "second_percent": 12, "third": null, "third_percent": 0, "fourth": null, "fourth_percent": 0}, "nominal_atomic_percent": {"Al": 34.38, "O": 60.94, "Zr": 4.69}, "method": "One cell of this glass, which learned potentials quenched from the melt and DFT then relaxed. One cell's values scatter about the glass's. Springs kept the hot anions from pairing. So fast a quench leaves more disorder than a real glass has, and the composition may really crystallise or unmix. VASP then calculated the cells in r²SCAN+rVV10 at one k-point, without spin. A cell counts as relaxed if no force is over 0.15 eV/Å. A learned potential proposes how the ions follow a strain or a field, and directions in which it slides are pinned. That can leave one cell's modulus a fifth too high. The moduli are Voigt's averages, an upper bound. Neighbours are counted within 1.32 times the cation's usual distance to its three nearest anions, and their means are over the cations. The mean bond length averages each kind of bond's median. The formation energy is from the elements' crystals and molecules, whose runs had their own cutoff and k-meshes, with no correction. The electrons' responses are plain r²SCAN's. The spectrum is of independent electrons on a finer mesh, with the empty bands raised by HSE06's shift. Tauc's line is fitted where α is 30,000 to 200,000 per cm, and no gap is given where it ends well below the cells' lowest transitions. The index is at 633 nm, from ε∞ in a finite field, with that spectrum's dispersion.", "check_against_measurements": {"summary": "Against measurements on dense films and bulk glasses of oxides and oxynitrides, this method's mean error, and its root-mean-square error in a change, were: density 1% low and 5% (45 cases); Young's modulus 18% low and 21% (29 cases); index 1% high and 3% (34 cases); dielectric constant κ 3% low and 37% (76 cases); Tauc gap 13% low and 23% (31 cases, and 1 with no value). Over amorphous materials of all sorts, they were 1% high and 2% for 50 bond lengths, and 1% high and 13% for 53 coordination numbers. No formation energy or thermal conductivity was compared.", "properties": {"density": {"bar": "met", "least_change_taken_as_resolved": "12%"}, "Young's modulus": {"bar": "missed, with an error in a change of 21% (23% among films), against a bar of 11% and 64% for predicting no change", "least_change_taken_as_resolved": "26%"}, "refractive index": {"bar": "missed, with an error in a change of 4.1% among films, against a bar of 3.5% and 19% for predicting no change", "least_change_taken_as_resolved": "7%"}, "dielectric constant κ": {"bar": "missed, with an error in a change of 37% (45% among films), against a bar of 15% and 90% for predicting no change", "least_change_taken_as_resolved": "57%"}, "Tauc gap": {"bar": "missed, with an error in a change of 23%, against a bar of 9% and 39% for predicting no change", "least_change_taken_as_resolved": "26%"}, "mean bond length": {"bar": "missed, with an error in a change of 2.7% among films, against a bar of 2% and 22% for predicting no change", "least_change_taken_as_resolved": "4%"}, "mean coordination number": {"bar": "missed, with an error in a change of 13% (15% among films), against a bar of 10% and 69% for predicting no change", "least_change_taken_as_resolved": "17%"}}}, "atoms_in_the_cell": {"Al": 34, "O": 61, "Zr": 5}, "density_g_per_cm3": 3.658, "youngs_modulus_gpa": 159.725, "mean_coordination": 5.051, "mean_bond_length_angstrom": 1.881, "formation_energy_ev_per_atom": -3.298, "static_dielectric_constant": 10.921, "refractive_index": 1.772, "tauc_gap_ev": 5.46, "bulk_modulus_gpa": 124.508, "shear_modulus_gpa": 62.092, "electronic_dielectric_constant": 3.084, "hse06_gap_between_levels_at_gamma_ev": 5.445, "failures": [], "structure_from_the_learned_potential": {"cubic_cell_side_angstrom": 10.222, "positions_angstrom": {"Al": [[4.736, 7.394, 6.983], [3.99, 2.943, 2.742], [2.525, 5.251, 1.235], [7.725, 4.785, 9.073], [5.738, 5.741, 1.864], [1.288, 1.058, 6.888], [3.334, 7.456, 3.673], [1.491, 5.861, 9.104], [6.365, 3.207, 1.351], [0.791, 0.797, 9.844], [2.504, 8.757, 8.442], [8.854, 2.473, 0.549], [1.798, 3.381, 4.938], [8.794, 6.961, 2.846], [1.278, 2.293, 2.36], [1.027, 6.066, 3.788], [7.994, 9.761, 4.315], [2.496, 3.336, 8.022], [6.078, 9.301, 1.612], [2.795, 9.661, 1.204], [4.384, 4.479, 5.697], [7.336, 4.29, 6.286], [0.437, 7.874, 1.249], [8.825, 0.26, 7.58], [5.942, 1.856, 5.042], [4.572, 7.353, 10.103], [9.959, 3.462, 8.271], [1.312, 6.189, 6.482], [5.463, 10.061, 7.343], [9.227, 1.91, 4.809], [7.851, 8.045, 10.032], [8.316, 4.387, 3.331], [7.07, 0.687, 9.425], [4.207, 1.357, 10.044]], "O": [[1.93, 7.127, 7.957], [6.27, 8.354, 6.609], [4.888, 0.751, 5.942], [8.373, 3.586, 4.878], [4.695, 2.646, 0.946], [7.305, 6.03, 5.846], [7.383, 9.726, 0.497], [4.564, 10.09, 1.384], [6.124, 7.646, 0.692], [5.013, 1.649, 3.583], [2.661, 1.381, 2.908], [3.189, 8.406, 10.075], [1.967, 7.277, 4.994], [0.94, 9.404, 0.681], [4.935, 6.91, 2.968], [8.324, 7.934, 4.292], [8.535, 8.884, 8.562], [3.508, 4.592, 7.222], [8.889, 9.386, 6.122], [1.088, 2.338, 8.603], [8.576, 4.089, 7.486], [0.302, 7.702, 3.062], [2.688, 8.94, 2.872], [7.973, 6.55, 8.891], [9.179, 1.117, 9.224], [2.459, 6.12, 2.797], [7.123, 2.177, 0.096], [9.801, 1.511, 6.534], [5.294, 0.286, 9.112], [2.558, 0.872, 0.126], [1.192, 6.418, 0.511], [9.618, 0.175, 3.908], [2.163, 2.493, 6.4], [1.293, 10.039, 8.192], [2.569, 4.593, 9.634], [1.818, 10.188, 5.49], [5.858, 3.502, 5.636], [0.183, 1.831, 1.097], [7.532, 1.173, 4.822], [6.509, 4.775, 0.335], [4.691, 6.234, 5.623], [0.828, 4.87, 7.804], [4.392, 8.544, 4.711], [10.088, 7.187, 6.249], [4.813, 6.602, 8.555], [9.194, 3.952, 9.837], [8.056, 3.172, 2.097], [3.439, 3.713, 4.398], [3.973, 2.583, 8.705], [8.907, 7.543, 1.157], [0.514, 2.615, 3.963], [9.726, 5.419, 3.103], [7.286, 5.932, 2.933], [3.942, 8.917, 7.447], [6.592, 9.235, 3.293], [6.307, 4.419, 7.987], [2.342, 3.667, 1.985], [1.159, 4.968, 5.198], [7.113, 0.682, 7.617], [4.211, 5.818, 0.752], [5.459, 4.135, 2.643]], "Zr": [[6.192, 7.347, 4.479], [8.26, 7.492, 7.013], [3.643, 0.164, 4.257], [4.733, 4.47, 9.163], [0.388, 8.84, 4.889]]}}, "structure_relaxed_by_dft": {"cubic_cell_side_angstrom": 10.217, "positions_angstrom": {"Al": [[4.719, 7.408, 6.966], [3.992, 2.939, 2.741], [2.527, 5.245, 1.232], [7.721, 4.784, 9.077], [5.739, 5.741, 1.852], [1.283, 1.047, 6.877], [3.336, 7.445, 3.671], [1.494, 5.862, 9.096], [6.357, 3.202, 1.354], [0.788, 0.805, 9.84], [2.5, 8.759, 8.44], [8.846, 2.472, 0.557], [1.797, 3.374, 4.942], [8.792, 6.956, 2.838], [1.28, 2.29, 2.358], [1.028, 6.058, 3.787], [7.987, 9.763, 4.294], [2.501, 3.32, 8.029], [6.065, 9.3, 1.609], [2.785, 9.661, 1.201], [4.386, 4.473, 5.698], [7.338, 4.29, 6.289], [0.436, 7.871, 1.246], [8.821, 0.264, 7.566], [5.941, 1.857, 5.037], [4.567, 7.345, 10.092], [9.963, 3.477, 8.288], [1.301, 6.193, 6.476], [5.464, 10.066, 7.34], [9.225, 1.907, 4.802], [7.847, 8.043, 10.029], [8.309, 4.384, 3.334], [7.089, 0.687, 9.417], [4.218, 1.339, 10.055]], "O": [[1.928, 7.131, 7.947], [6.262, 8.359, 6.609], [4.887, 0.751, 5.932], [8.375, 3.584, 4.881], [4.693, 2.634, 0.957], [7.311, 6.027, 5.842], [7.375, 9.721, 0.505], [4.556, 10.097, 1.367], [6.116, 7.634, 0.699], [5.012, 1.646, 3.578], [2.656, 1.373, 2.908], [3.182, 8.4, 10.072], [1.963, 7.271, 4.987], [0.93, 9.407, 0.683], [4.933, 6.904, 2.963], [8.318, 7.937, 4.267], [8.521, 8.888, 8.559], [3.516, 4.576, 7.226], [8.87, 9.375, 6.115], [1.082, 2.341, 8.612], [8.573, 4.069, 7.492], [0.304, 7.694, 3.055], [2.706, 8.935, 2.862], [7.968, 6.551, 8.89], [9.169, 1.11, 9.222], [2.457, 6.119, 2.79], [7.12, 2.185, 0.088], [9.795, 1.5, 6.521], [5.306, 0.283, 9.104], [2.556, 0.873, 0.117], [1.194, 6.42, 0.508], [9.617, 0.18, 3.901], [2.155, 2.488, 6.406], [1.282, 10.032, 8.188], [2.565, 4.588, 9.632], [1.819, 10.171, 5.49], [5.863, 3.502, 5.635], [0.181, 1.833, 1.099], [7.529, 1.176, 4.806], [6.507, 4.774, 0.338], [4.696, 6.224, 5.626], [0.831, 4.872, 7.799], [4.385, 8.521, 4.729], [10.077, 7.185, 6.238], [4.801, 6.609, 8.539], [9.189, 3.958, 9.848], [8.048, 3.164, 2.104], [3.44, 3.699, 4.406], [3.977, 2.573, 8.714], [8.904, 7.538, 1.152], [0.516, 2.612, 3.963], [9.72, 5.412, 3.108], [7.285, 5.927, 2.923], [3.936, 8.93, 7.449], [6.568, 9.243, 3.293], [6.307, 4.419, 7.983], [2.346, 3.661, 1.984], [1.164, 4.964, 5.199], [7.112, 0.694, 7.604], [4.211, 5.811, 0.747], [5.455, 4.141, 2.642]], "Zr": [[6.187, 7.347, 4.471], [8.246, 7.493, 7.009], [3.649, 0.158, 4.25], [4.733, 4.462, 9.156], [0.383, 8.835, 4.882]]}}, "run_times": ["melt and quench on the learned potential PET-MAD-S 1.6 (with VASP's single points, to correct its pressure), 6 runs (97 to 100 atoms): 5,887 to 7,781 s each on 4 vCPUs (AMD EPYC).", "r²SCAN+rVV10 relaxation in VASP, 6 runs (97 to 100 atoms): 169 to 332 s each on 16 vCPUs (AMD EPYC, Intel Xeon).", "r²SCAN response to a field in VASP, 4 runs (97 to 100 atoms): 637 to 1,024 s each on 16 vCPUs (AMD EPYC, Intel Xeon).", "r²SCAN+rVV10 force constants in VASP, 4 runs (97 to 100 atoms): 427 to 830 s each on 16 vCPUs (AMD EPYC).", "r²SCAN+rVV10 elastic constants in VASP, 6 runs (97 to 100 atoms): 725 to 1,047 s each on 16 vCPUs (AMD EPYC, Intel Xeon).", "HSE06 levels in VASP, 4 runs (97 to 100 atoms): 125 to 184 s each on 16 vCPUs (AMD EPYC, Intel Xeon).", "r²SCAN optical spectrum in VASP, 4 runs (97 to 100 atoms): 295 to 479 s each on 16 vCPUs (AMD EPYC, Intel Xeon)."]}